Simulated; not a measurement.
{"material": "P6₃/mmc Zr₃Al₃C₅(0001) on Pm-3m TmIn₃(111)", "family": "joints between two conductors", "design": {"substrate": "TmIn3", "film": "Zr3Al3C5", "fit": 1}, "method": "One abrupt interface between two stoichiometric slabs in vacuum, at 0 K, with the film strained to the substrate. Indices are on the axes of each space group's standard setting. Each crystal was relaxed beforehand in r²SCAN+rVV10 in VASP. The learned potential PET-MAD ranked its faces and endings, and with D3 chose the arrangement, and but for magnetic metals and some other magnets set the film's thinning and inner displacements and each slab's far face, which DFT holds as they are. r²SCAN+rVV10 in our DFT code (PAW, 480 eV, dipole correction) relaxed up to 6 Å on each side of the interface, and the same atoms of each slab alone, for up to three pairs of endings. The values are those of the pair with the highest work of separation less the cost of its two cuts, which is the potential's less what the bare slabs gain in DFT.", "check_against_measurements": {"summary": "The works were compared with published values for 30 pairs. The 6 pairs of solid elements, whose values rest on estimated surface energies, were 0.27 J/m² off (root mean square), but the 24 of a metal on a carbide, nitride or boride, mostly measured as liquid drops and then raised by 28% (the median by which the solid metals' calculated surface energies exceed their liquids' measured surface tensions), were 1.3 J/m² too high on average, and their differences hardly beat predicting none (1.15 against 1.26 J/m²). The work functions of 41 faces, nearly all of elements, were 0.31 eV off, and 0.11 eV too low on average. Works between other compounds, and the distance, are unchecked. About a fifth of the library was added after this comparison: most of its magnets, ordered alloys and semimetals, every crystal of over 24 atoms, and those with Pr, Nd or a noble gas.", "properties": {"work of separation": {"bar": "missed, with an error in a change of 1.18 J/m², against a bar of 0.45 and 1.44 for predicting no change", "least_change_taken_as_resolved": "1.45 J/m²"}, "contact potential": {"bar": "missed, with an error in a change of 0.41 eV, against a bar of 0.30 and 0.82 for predicting no change", "least_change_taken_as_resolved": "0.45 eV"}}}, "known_limit": "Where our DFT code holds a lanthanide's 4f shell in the core, it uses pslibrary's PAW files with an added f projector. That projector was set by agreement with VASP, so a repeat in VASP isn't wholly independent.", "warnings": ["The 4f electrons of Tm are held in the core, as for a trivalent atom, by pslibrary's PAW files with an added f projector that was set by agreement with VASP.", "Nothing tests how far the two crystals would react in time, or whether this interface could be grown. Other faces, endings or oxygen contents can give very different values."], "caution": "Some of these results are doubtful; see the notes after them.", "substrate": {"formula": "TmIn3", "space_group": "Pm-3m", "lattice_lengths_A": [4.554, 4.554, 4.554], "face": "(111)", "cells_in_the_ending": 1, "outer_planes_before_relaxing": "TmIn₃, TmIn₃ at 2.6 Å", "on_the_relaxed_bare_face": "each element's outermost atom lies at a depth of 0.0 Å for In and 0.3 Å for Tm", "bare_work_function_eV": 4.13}, "film": {"formula": "Zr3Al3C5", "space_group": "P6_3/mmc", "lattice_lengths_A": [3.344, 3.344, 27.586], "face": "(0001)", "cells_in_the_ending": 1, "outer_planes_before_relaxing": "Al, C at 0.7 Å, Zr at 2.3 Å", "on_the_relaxed_bare_face": "each element's outermost atom lies at a depth of 0.0 Å for Al, 0.7 Å for C and 2.3 Å for Zr", "note": "The lattice lengths are the unstrained crystal's, and the bare levels the strained film's.", "bare_work_function_eV": 3.61}, "fit": "4 cells of Zr₃Al₃C₅(0001) on 1 of TmIn₃(111), with [2-1-10] along [10-1], in 35.9 Å² and 64 atoms; the film is strained by −3.7% and −3.7% in the plane and +2.1% along its normal", "values": {"work_of_separation_J_per_m2": 2.21, "shortest_distance_across_A": 3.04, "contact_potential_eV": -0.52}, "standard_errors": {}, "definitions": {"work_of_separation_J_per_m2": "The energy to part the interface into two relaxed slabs, with the film still strained.", "shortest_distance_across_A": "The shortest distance between an atom of the substrate and one of the film.", "contact_potential_eV": "The film's work function less the substrate's, on the bare faces that join."}, "search": ["the learned potential PET-MAD, with D3's dispersion, relaxed 32 placings of 2 pairs of endings, and has a work of separation of 2.34 J/m² for this one", "TmIn₃ ends, before relaxing and in one cell of its face, in TmIn₃, TmIn₃ at 2.6 Å", "Zr₃Al₃C₅ ends, before relaxing and in one cell of its face, in Al, C at 0.7 Å, Zr at 2.3 Å", "the potential has no spin, and was given Y in place of Tm"], "other_endings": ["in the same DFT with Zr₃Al₃C₅ ending in AlC, Al at 2.0 Å, C at 2.7 Å, which ranks 0.83 J/m² behind: contact potential −0.17 eV and work of separation 1.40 J/m², with a bare work function of 3.96 eV for Zr₃Al₃C₅ and C–In nearest across (its joined cell's furthest atom, of In, moved 0.22 Å)"], "bonding": "shortest distance across 3.04 Å (Al–In, the film's atom first); contacts within 1.17 times their covalent radii and 0.7 Å of both atoms' shortest: Al–In 19.5 per nm² at 3.04–3.06 Å, Al–Tm 8.4 per nm² at 3.14–3.15 Å", "structure": {"cell_A": [[6.441, 0.0, 0.0], [-3.22, 5.578, 0.0], [0.0, 0.0, 40.32]], "symbols": "Tm In In In Tm In In In Tm In In In Tm In In In Tm In In In Al C Al C Zr C Zr C Zr C Al Al C Al C Zr C Zr C Zr C Al Al C Al C Zr C Zr C Zr C Al Al C Al C Zr C Zr C Zr C Al", "substrate_atoms": 20, "positions_from_the_learned_potential_A": [[-0.0, 3.72, 7.57], [4.82, 0.94, 7.36], [3.22, 3.69, 7.36], [1.62, 0.94, 7.36], [3.22, 5.58, 10.2], [1.63, 2.78, 10.12], [3.22, 0.03, 10.12], [4.81, 2.78, 10.12], [3.22, 1.86, 12.8], [-1.61, 4.65, 12.8], [0.0, 1.86, 12.8], [1.61, 4.65, 12.8], [0.0, 3.72, 15.44], [4.82, 0.94, 15.48], [3.22, 3.71, 15.47], [1.62, 0.94, 15.47], [0.01, 0.01, 18.07], [1.61, 2.8, 18.21], [3.23, 0.01, 18.21], [-1.6, 2.8, 18.21], [3.22, 0.02, 32.96], [0.0, 3.73, 32.69], [0.01, 3.74, 30.73], [3.23, 0.02, 29.82], [1.62, 4.67, 28.38], [0.01, 3.74, 27.09], [3.23, 0.02, 25.67], [1.62, 4.67, 24.26], [0.01, 3.74, 22.95], [3.23, 0.02, 21.45], [1.58, 4.65, 20.61], [0.0, 0.02, 32.96], [3.22, 3.73, 32.69], [3.23, 3.74, 30.73], [0.01, 0.02, 29.82], [-1.6, 4.67, 28.38], [3.23, 3.74, 27.09], [0.01, 0.02, 25.67], [-1.61, 4.67, 24.26], [3.23, 3.73, 22.95], [0.01, 0.02, 21.24], [-1.57, 4.65, 20.61], [1.61, 2.8, 32.96], [1.61, 0.95, 32.69], [1.62, 0.95, 30.73], [1.62, 2.81, 29.82], [3.23, 1.88, 28.38], [1.62, 0.95, 27.09], [1.62, 2.81, 25.67], [3.23, 1.88, 24.25], [1.62, 0.95, 22.95], [1.62, 2.8, 21.45], [3.23, 1.88, 20.65], [-1.61, 2.8, 32.96], [4.84, 0.95, 32.69], [4.84, 0.95, 30.73], [-1.6, 2.81, 29.82], [0.01, 1.88, 28.38], [4.84, 0.95, 27.09], [-1.6, 2.81, 25.67], [0.01, 1.87, 24.26], [4.83, 0.95, 22.95], [-1.61, 2.8, 21.45], [0.01, 1.92, 20.61]], "relaxed_positions_A": [[-0.0, 3.72, 7.57], [4.82, 0.94, 7.36], [3.22, 3.69, 7.36], [1.62, 0.94, 7.36], [3.22, 5.58, 10.2], [1.63, 2.78, 10.12], [3.22, 0.03, 10.12], [4.81, 2.78, 10.12], [3.22, 1.86, 12.8], [-1.61, 4.65, 12.8], [0.0, 1.86, 12.8], [1.61, 4.65, 12.8], [0.0, 3.72, 15.44], [4.82, 0.94, 15.45], [3.22, 3.73, 15.44], [1.61, 0.93, 15.44], [0.01, 0.0, 18.07], [1.64, 2.78, 18.16], [3.23, 0.01, 18.15], [-1.61, 2.79, 18.15], [3.21, 0.02, 32.92], [-0.01, 3.74, 32.66], [-0.0, 3.74, 30.69], [3.22, 0.02, 29.79], [1.61, 4.67, 28.34], [-0.0, 3.74, 27.05], [3.22, 0.02, 25.64], [1.61, 4.67, 24.24], [-0.0, 3.74, 22.93], [3.22, 0.03, 21.43], [1.58, 4.65, 20.58], [-0.01, 0.02, 32.92], [3.21, 3.74, 32.66], [3.22, 3.74, 30.69], [-0.0, 0.02, 29.79], [-1.61, 4.67, 28.34], [3.22, 3.74, 27.05], [-0.0, 0.02, 25.63], [-1.61, 4.67, 24.24], [3.22, 3.73, 22.92], [0.0, 0.02, 21.2], [-1.57, 4.65, 20.59], [1.6, 2.81, 32.92], [1.6, 0.95, 32.66], [1.61, 0.95, 30.69], [1.61, 2.81, 29.79], [3.22, 1.88, 28.34], [1.61, 0.95, 27.05], [1.61, 2.81, 25.64], [3.22, 1.88, 24.23], [1.61, 0.95, 22.92], [1.62, 2.8, 21.43], [3.22, 1.88, 20.61], [-1.62, 2.81, 32.92], [4.82, 0.95, 32.66], [4.83, 0.95, 30.69], [-1.61, 2.81, 29.79], [-0.0, 1.88, 28.34], [4.83, 0.95, 27.05], [-1.61, 2.81, 25.64], [-0.0, 1.88, 24.24], [4.82, 0.95, 22.92], [-1.62, 2.8, 21.43], [0.0, 1.92, 20.58]], "largest_force_eV_per_A": 0.014}, "notes_on_the_results": {"warnings": ["Zr₃Al₃C₅ has few states at its Fermi level, which its faces, strain or doping can therefore move, and it's calculated without spin–orbit coupling."]}, "run_times": ["structure search with the learned potential PET-MAD and D3 (64 atoms): 137 s on 16 vCPUs (AMD EPYC).", "r²SCAN+rVV10 relaxation of a slab in our DFT code, 5 runs (20 to 64 atoms): 29 to 221 s each on 16 vCPUs (AMD EPYC, Intel Xeon).", "r²SCAN+rVV10 single point of a slab in our DFT code, 5 runs (20 to 64 atoms): 70 to 443 s each on 16 vCPUs (Intel Xeon)."]}